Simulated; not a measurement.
{"formula": "Ba3Pt2Sb3", "space_group": "Cmcm", "property": "relaxed structure and formation energy", "method": {"name": "r²SCAN+rVV10", "program": "our DFT code"}, "notes": ["A learned potential took the relaxation's first steps, and DFT finished it. No distortion of lower symmetry was looked for, except any that an order of spins or orbitals brings, so the crystal may be unstable against one.", "The values with spin–orbit coupling rest on a further run, with no atom moved. All the others leave it out. In our tests on six compounds, our DFT code and VASP differed by 0.01 eV per atom on average in the coupling's effect on the formation energy.", "The hull is built from a list of measured and predicted phases of these elements, in the same method. Most of those were relaxed by a learned potential and then loosely by DFT, which in a few left the potential's cell as it was.", "In our tests the cohesive energies of 22 transition metals missed by 0.4 eV per atom on average, and a compound carries its elements' errors in proportion.", "The states at the Fermi level are averaged over about 0.1 eV.", "A label such as Ba1 counts that element's sites, in the structure's order.", "The formation energy is relative to bcc Ba, fcc Pt and rhombohedral Sb.", "Our list of phases has no other structure of this formula, so none was compared."], "structure": {"cell": {"a": 4.552, "b": 12.467, "c": 17.582}, "sites": [["Ba", "4c", 0, 0.0578, 0.25], ["Ba", "8f", 0, 0.3544, 0.0943], ["Pt", "8f", 0, 0.3572, 0.6259], ["Sb", "4c", 0, 0.7688, 0.25], ["Sb", "8f", 0, 0.0857, 0.0559]], "relaxed_in": "r²SCAN+rVV10", "before_relaxation": {"source": "a calculated one from the Alexandria database", "space_group": "Cmcm", "cell": {"a": 4.597, "b": 12.646, "c": 17.87}, "sites": [["Ba", "4c", 0, 0.057, 0.25], ["Ba", "8f", 0, 0.3529, 0.0928], ["Pt", "8f", 0, 0.3568, 0.6263], ["Sb", "4c", 0, 0.7681, 0.25], ["Sb", "8f", 0, 0.0836, 0.0577]]}}, "values": {"formation_energy_eV_per_atom": -1.087, "energy_above_hull_meV_per_atom": 26, "cohesive_energy_eV_per_atom": 4.5, "band_gap_eV": 0.0, "states_at_fermi_level_per_eV_per_atom": 0.24, "unenhanced_sommerfeld_coefficient_mJ_per_K2_per_mol_of_atoms": 0.56, "density_g_per_cm3": 7.77, "volume_Å3_per_atom": 31.18, "magnetic_order": "none", "formation_energy_with_spin_orbit_eV_per_atom": -1.065, "band_gap_with_spin_orbit_eV": 0.0, "states_at_fermi_level_with_spin_orbit_per_eV_per_atom": 0.25, "dimensions_of_bonding": 3, "is_polar": false, "nearest_neighbours_Å": {"Pt–Sb": 2.68, "Ba–Pt": 3.33, "Ba–Sb": 3.42}, "neighbours": {"Ba1": "4 Pt at 3.33 Å, 5 Sb (2 at 3.43, 2 at 3.48 and 1 at 3.60 Å) and 4 Ba at 4.37 Å", "Ba2": "7 Sb at 3.42 to 3.74 Å, 4 Pt (2 at 3.53, 1 at 3.64 and 1 at 3.87 Å) and 2 Ba at 4.37 Å", "Pt": "3 Sb (2 at 2.68 and 1 at 2.69 Å) and 6 Ba at 3.33 to 3.87 Å", "Sb1": "2 Pt at 2.69 Å (109° apart) and 7 Ba (2 at 3.48, 1 at 3.60 and 4 at 3.72 Å)", "Sb2": "2 Pt at 2.68 Å, 1 Sb at 2.90 Å and 6 Ba at 3.42 to 3.74 Å"}, "lowest_mixture_of_other_formulas": [{"formula": "BaPtSb", "space_group": "P-6m2", "share_of_atoms": 0.675, "formation_energy_eV_per_atom": -1.071, "structure_is_from": "the Materials Project"}, {"formula": "Ba5Sb4", "space_group": "Cmce", "share_of_atoms": 0.225, "formation_energy_eV_per_atom": -1.316, "structure_is_from": "the Materials Project"}, {"formula": "BaPtSb2", "space_group": "Cmcm", "share_of_atoms": 0.1, "formation_energy_eV_per_atom": -0.946, "structure_is_by_analogy": true}], "energy_above_that_mixture_meV_per_atom": 26}, "notes_on_the_results": {"notes": ["The relaxed crystal is itself among the listed phases, one from Alexandria.", "No moments survive from a start with parallel spins.", "Its electrons could fill whole bands, but these overlap the next by at least 1.51 eV."], "on_the_method": {"known_error": "On compounds with a large volume per atom in our tests, it missed measured formation enthalpies by 0.06 eV per atom and volumes by 1.7% on average. Its competing phases and elements may have used any of our builds. Put on one zero, their energies agreed within 0.13 meV per atom in nine of ten, but about one magnetic run in fifty ended in another state."}}, "run_times": {"relaxation_and_ground_state": ["The learned potential PET-MAD, first guess at the structure, which DFT may not use (16 atoms): 10 s on 4 vCPUs (AMD EPYC).", "Our DFT code, r²SCAN+rVV10 single point (16 atoms, 24 k-points, spin-polarised): 25 s on 4 vCPUs (AMD EPYC).", "Our DFT code, r²SCAN+rVV10 single point, 3 runs (16 atoms): from 9 s (96 k-points, light settings) to 20 s (192 k-points) on 16 vCPUs (AMD EPYC), summing to 47 s.", "Our DFT code, r²SCAN+rVV10 relaxation (16 atoms, 96 k-points, 5 steps): 22 s on 16 vCPUs (AMD EPYC).", "Our DFT code, r²SCAN+rVV10 single point with band energies (16 atoms, 120 k-points, bands at 112 k-points): 33 s on 16 vCPUs (AMD EPYC).", "Our DFT code, r²SCAN+rVV10 single point with density of states (16 atoms, 54 k-points, 432-point k-mesh for the density of states): 22 s on 16 vCPUs (AMD EPYC).", "Our DFT code, r²SCAN+rVV10+SOC single point with density of states (16 atoms, 54 k-points, 432-point k-mesh for the density of states): 1.8 min on 16 vCPUs (AMD EPYC).", "Together these used 64 vCPU-minutes."]}}